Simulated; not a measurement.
{"formula": "K2SnSi3O9", "space_group": "R3", "property": "band gap", "method": {"name": "HSE06, without phonons or spin–orbit coupling, but for the values that name the coupling", "program": "dft"}, "notes": ["The change that spin–orbit coupling makes to the gap is from HSE06 made self-consistent with it.", "Coordinates of k are in the reciprocal axes of the conventional cell."], "values": {"band_gap_eV": 5.99, "gap_type": "indirect", "valence_top_at": "zone-boundary point k = (0.5, 0, 0.5)", "conduction_bottom_at": "Γ", "least_direct_gap_eV": 6.05, "least_direct_gap_at": "Γ", "band_gap_with_spin_orbit_eV": 5.99, "least_direct_gap_with_spin_orbit_eV": 6.05}, "structure": {"cell": {"a": 10.186, "c": 14.773}, "sites": [["K", "3a", 0, 0, 0], ["K", "9b", 0.0055, 0.7777, 0.4995], ["Sn", "3a", 0, 0, 0.2722], ["Sn", "3a", 0, 0, 0.7532], ["Si", "9b", 0.0675, 0.3431, 0.3277], ["Si", "9b", 0.1244, 0.3487, 0.8267], ["O", "9b", 0.0257, 0.3462, 0.2206], ["O", "9b", 0.0385, 0.1775, 0.355], ["O", "9b", 0.0721, 0.8855, 0.8359], ["O", "9b", 0.0919, 0.3796, 0.7219], ["O", "9b", 0.1821, 0.1365, 0.1904], ["O", "9b", 0.1904, 0.097, 0.6736]], "relaxed_in": "r²SCAN", "starting_structure": "a calculated one from the Open Quantum Materials Database"}, "ground_state": {"method": "r²SCAN", "program": "dft", "energy_above_hull_meV_per_atom": 0, "band_gap_eV": 4.86, "band_gap_with_spin_orbit_eV": 4.87, "magnetic_order": "none"}, "notes_on_the_results": {"on_the_method": {"known_error": "In our tests on crystals other than halides to which it gave 4 to 6 eV, HSE06 missed 14 measured band gaps by 0.4 eV on average, nearly always too narrow, and 28 edges of absorption by as much, either way."}}, "run_times": {"this_property": ["HSE06 single point with band energies, 2 runs (30 atoms, 3×3×3 k-mesh): 60 s (bands at 1 k-point) and 68 s (bands at 3 k-points) on 16 vCPUs (AMD EPYC).", "HSE06+SOC single point with band energies (30 atoms, 3×3×3 k-mesh, bands at 1 k-point): 5.9 min on 32 vCPUs (AMD EPYC).", "Together these used 3.7 vCPU-hours."]}}